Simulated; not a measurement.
{"formula": "LaVO4", "space_group": "P2_1/c", "property": "point defect", "of": {"defect": "Cr on V's site"}, "method": {"name": "r²SCAN supercell at one k-point, searched from several starting structures in PBEsol, relaxed in VASP, given its energies by single points in our DFT code, corrected for its size, and set against HSE06's band edges", "program": "VASP 6.6.1 for the supercells' structures, with our DFT code for their energies, our DFT code for the band edges and the permittivity, and pydefect 0.10.1 for the correction", "known_error": "Twenty-nine levels of Ti to Cu, nearly all in tetrahedral semiconductors, were 0.2 eV from measured ones on average, but both in gaps of over 3.5 eV were 0.8 too high; formation energies were 0.5 eV off for Schottky and Frenkel pairs, nearly all in halides, and a like calculation of neutral oxygen vacancies was 0.8 eV off. All those tests but the oxygen vacancies' had VASP's energies for the supercells, and not our DFT code's. The cells weren't relaxed again in our DFT code, which would usually change the energies only slightly. A capture's relaxation and emission peak are more sensitive to that."}, "notes": ["Charges from +1 to −1 were calculated, in a supercell of 72 atoms whose images lie 9.9 Å apart. There, at one mean-value k-point, away from Γ, VASP relaxed 14 defect structures with PBEsol, and then, with r²SCAN, the best at each charge that the defect held. A relaxation stops, often at its first step in the second functional, once it is predicted to gain under 4 meV more in the first or 8 meV in the second, and that gain is counted. One that runs out of steps may have up to 50 meV left. The size correction (after Kumagai and Oba) uses a static permittivity of 13.4 to 18.7 by axis.", "Where Cr has a partly filled d or f shell, its levels are less sure, since r²SCAN misplaces such a shell.", "Only the nearest neighbours are listed, so longer bonds may be left out. In such a compound of V, HSE06's gap may be too wide as well as too narrow, and the levels' depths err with it. The edges' error also passes into the formation energies of charged states, and of those with a shallow or localised carrier.", "The remaining notes are on the crystal's structure and ground state.", "A real form can lie above another if it is made at high pressure or temperature. DFT can also misrank two forms, as r²SCAN puts rutile above anatase, and hcp Co above bcc.", "In our tests on thirteen oxides of pentavalent V, the gap in r²SCAN was from 13% narrower than the measured one to 30% wider, and more often wider."], "caution": "The crystal's structure or ground state is in some doubt; see the notes after the results.", "values": {"host_band_gap_eV": 5.15, "stable_charges": [1, 0, -1], "transition_levels": [{"charges": "+1/0", "above_valence_band_eV": 2.9, "below_conduction_band_eV": 2.26}, {"charges": "0/-1", "above_valence_band_eV": 3.45, "below_conduction_band_eV": 1.7}], "formation_energy_with_fermi_level_at_valence_band_top_eV": {"+1": -2.87, "0": 0.03, "-1": 3.48}, "formation_energy_with_fermi_level_in_mid_gap_eV": -0.29, "growth_for_these_energies": {"favours_the_defect": "most", "chemical_potentials_from_elements_at_0_K_eV": {"Cr": -4.44, "V": -7.08}, "in_equilibrium_with": ["O₂ gas at 1000 K and 1 bar", "solid LaCrO₃ from the Materials Project"]}, "unpaired_electrons": {"+1": 0, "0": 1, "-1": 2}, "capture_of_a_carrier": {"charge_before": 0, "captures": "hole", "zero_phonon_line_eV": 2.89, "relaxation_energy_eV": null, "mean_phonon_energy_meV": null, "huang_rhys_factor": null, "classical_barrier_to_nonradiative_capture_eV": null, "emission_peak_if_radiative_eV": null, "emission_width_at_300_K_eV": null}}, "structure": {"cell": {"a": 6.724, "b": 7.29, "c": 8.4, "beta": 125.73}, "sites": [["La", "4e", 0.1756, 0.1564, 0.2781], ["V", "4e", 0.3138, 0.6649, 0.1988], ["O", "4e", 0.1116, 0.6562, 0.6141], ["O", "4e", 0.1814, 0.0016, 0.7541], ["O", "4e", 0.3424, 0.6054, 0.0181], ["O", "4e", 0.391, 0.2202, 0.1183]], "relaxed_in": "r²SCAN", "starting_structure": "a measured one from the Crystallography Open Database"}, "ground_state": {"method": "r²SCAN", "program": "our DFT code", "energy_above_hull_meV_per_atom": 10, "magnetic_order": "none"}, "notes_on_the_results": {"notes": ["Aligned by the mean electrostatic potential, HSE06's valence-band top lies 0.67 eV below r²SCAN's, and its conduction-band bottom 0.58 eV above r²SCAN's, whose gap is 3.90 eV with the supercell's settings. Unless it is said below, a deep level stays put while those edges move, so its depth changes by that edge's shift.", "The formation energies and levels are from single points in our DFT code with r²SCAN, at the same k-point, on the structures that VASP relaxed: the perfect cell's and the defect's at charges of +1, 0 and −1. The elements' energies are our DFT code's too, as the chemical potentials are. The structures, the spins, the orbitals that decide which states count and the relaxation that follows a capture are VASP's. So are r²SCAN's own gap and band edges above, and the energy by which the perfect crystal traps a carrier, which therefore compares only roughly with the energies here.", "At a charge of +1, it has 4 O at 1.64 Å, where V had 4 O at 1.69 to 1.72 Å. At a charge of 0, with one unpaired electron and 95% of the atoms' spin on one Cr, it has 4 O at 1.70 Å, where V had 4 O at 1.69 to 1.72 Å. At a charge of −1, with two unpaired electrons and 92% of the atoms' spin on one Cr, it has 4 O at 1.76 Å, where V had 4 O at 1.69 to 1.72 Å.", "At a charge of 0 the defect can capture a hole from the valence-band top, which frees 2.89 eV. The energy that the atoms then give to phonons is too sensitive to the small forces that were left on the initial structure, so it isn't given, and nor is what follows from it. Any error in HSE06's gap passes into these energies. Transitions within Cr's own d or f shells weren't calculated. The hole is taken from its band's edge, though by this method it first traps itself in this crystal, by 0.49 eV, which would lower the zero-phonon line by as much.", "O₂ is taken as no richer than at 1000 K and 1 bar, and all else is at 0 K. With the Fermi level less than 2.87 eV above the valence-band top, or less than 1.67 eV below the conduction-band bottom, its energy is below zero, so it would form until it had pushed the Fermi level back.", "The remaining notes are on the crystal's structure and ground state.", "The crystal lies 10 meV per atom above another structure of this formula, one from the Materials Project in space group I4_1/amd."]}, "run_times": {"this_property": ["Our DFT code, r²SCAN single point, 5 runs: from 26 s (24 atoms, 36 k-points) to 2.2 min (72 atoms, 1 k-point, spin-polarised, charged cell) on 4 vCPUs (Intel Xeon), summing to 5.3 min.", "Our DFT code, HSE06 single point with band energies (24 atoms, 20 k-points, bands at 3 k-points): 2.5 min on 16 vCPUs (AMD EPYC).", "Our DFT code, r²SCAN single point with band energies (24 atoms, 60 k-points, bands at 4 k-points): 11 s on 16 vCPUs (AMD EPYC).", "Our DFT code, r²SCAN DFPT Γ-point phonons, permittivity and Born charges with their ground state (24 atoms, 36 k-points, further k-points of its own for the field's response): 1.7 min on 16 vCPUs (AMD EPYC).", "pydefect, finite-size charge corrections, 15 runs: 2 to 3 s each on 4 vCPUs, summing to 38 s.", "Its runs, timed or not, include those on the perfect crystal, and any on an element, but not those behind its hull of competing phases."]}}